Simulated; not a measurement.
{"formula": "Cu2CdSiTe4", "space_group": "I-42m", "property": "doping limits", "method": {"name": "r²SCAN+rVV10 supercells of the charged native defects, at one k-point, corrected for their size, and set against HSE06's band edges", "program": "VASP 6.6.1, with our DFT code for the band edges and the permittivity, and pydefect 0.10.1 for the correction", "known_error": "Where two crystals' limits differed by 0.75 eV or more, the one with the lower value had reached the higher measured carrier density in 26 of 26 p-type pairs, mostly against three oxides, and 36 of 47 n-type ones, and in wide gaps the limits can be too hopeful by 0.7 eV or more."}, "notes": ["A limit is the Fermi level at which the first of these native defects costs nothing, and says nothing of whether a dopant dissolves or is shallow.", "The remaining notes are on the crystal's structure and ground state.", "r²SCAN+rVV10 puts Cu's and Ag's filled d levels too high, so such a compound's gap is typically 0.6 to 1.1 eV too narrow, and can close.", "With spin–orbit coupling a gap in r²SCAN+rVV10 is usually too narrow, so it needn't be nearer the real one than the gap without."], "caution": "Some of these results are doubtful; see the notes after them.", "values": {"host_band_gap_eV": 1.29, "p_type_limit_above_valence_band_eV": -0.08, "n_type_limit_below_conduction_band_eV": 0.77, "growth_for_these_limits": "the only one that competing phases leave"}, "structure": {"cell": {"a": 6.116, "c": 11.785}, "sites": [["Cu", "4d", 0, 0.5, 0.25], ["Cd", "2a", 0, 0, 0], ["Si", "2b", 0, 0, 0.5], ["Te", "8i", 0.2299, 0.2299, 0.3652]], "relaxed_in": "r²SCAN+rVV10", "starting_structure": "a calculated one from the Materials Project"}, "ground_state": {"method": "r²SCAN+rVV10", "program": "our DFT code", "energy_above_hull_meV_per_atom": 8, "magnetic_order": "none"}, "notes_on_the_results": {"notes": ["The limits are from vacancies of Cu, Cd, Si and Te; the vacancy of a whole SiTe₄ ion; interstitial Cu, Cd, Si and Te; the antisites Te on Cu, Te on Cd, Te on Si, Cu on Te, Cd on Te, Cd on Cu, Si on Cu, Si on Cd, Cu on Cd, Cu on Si, Cd on Si and Si on Te. Net charges are in brackets, with any spin. With its electrons paired, each is taken at its usual charges, or, if it has none, at growing charges of both signs, up to one that is too great for it, and beyond 4 only as far as its ions' full charges lead. Unpaired electrons are tried where one of those states has a level for them. A listed state needn't be the defect's stable one anywhere in the gap, and at a high charge may include carriers that the host traps beside it. No molecular ion was calculated as an interstitial. The supercell has 48 atoms, and its images lie 11.3 Å apart. There, at one mean-value k-point, away from Γ, VASP relaxed 74 defect structures with PBEsol, and then, with r²SCAN+rVV10, each defect's best at each charge that it held. A relaxation stops, often at its first step in the second functional, once it is predicted to gain under 4 meV more in the first or 8 meV in the second, and that gain is counted. One that runs out of steps may have up to 50 meV left. The size correction (after Kumagai and Oba) uses a static permittivity of 12.4 to 12.6 by axis.", "Aligned by the mean electrostatic potential, HSE06's valence-band top lies 0.43 eV below r²SCAN+rVV10's, and its conduction-band bottom 0.12 eV above r²SCAN+rVV10's, whose gap is 0.75 eV with the supercell's settings. These values leave out spin–orbit coupling, which narrows the ground state's gap by 0.17 eV. The chemical potentials are bounded by the crystal's competing phases, calculated in our DFT code with r²SCAN+rVV10 at 0 K. Any lower form of its own formula is ignored. These energies put the crystal 8 meV per atom above its competing phases of other formulas, which is within the functional's error, so it is taken as level with them, which narrows the chemical potentials' range or fixes them.", "p-type limit: −0.08 eV, counted from the valence-band top into the gap, and so inside the band. Only with the Fermi level there would Cd on Cu (+) cost nothing. By HSE06's edges that is too near the edge to tell whether p-type doping is hindered. This is with chemical potentials, counted from the elements at 0 K, of −0.10 eV for Cu, −0.89 eV for Cd, −0.02 eV for Si and −0.15 eV for Te, in equilibrium with solid CdTe from the Materials Project, solid Cu₄Si from our own calculations, solid Si₂Te₃ from our own calculations and solid Cu₃SiTe₄ from Alexandria. The limit depends on how stable solid Cu₃SiTe₄ really is, for which only a predicted structure was used.", "In that growth, with the Fermi level at the valence-band top, the formation energies, in the order in which the donors would pin it, are 0.08 eV for Cd on Cu (+), 0.75 eV for Si on Cd (2+), 1.39 eV for Si on Cu (3+), 0.69 eV for interstitial Cu (+), 1.42 eV for Te on Cd (2+), 1.53 eV for interstitial Cd (2+), 1.56 eV for Si on Cu (2+, spin 1/2), 2.46 eV for Te on Cu (3+), 1.02 eV for Si on Cd (+, spin 1/2), 2.25 eV for interstitial Si (2+), 1.28 eV for Te on Cd (+, spin 1/2), 1.50 eV for Te on Si (+, spin 1/2), 3.08 eV for Cd on Te (2+), 6.21 eV for the SiTe₄ vacancy (4+), 3.20 eV for the Te vacancy (2+), 1.88 eV for Te on Cu (+), 2.43 eV for interstitial Cd (+, spin 1/2), 2.70 eV for the Te vacancy (+, spin 1/2), 2.80 eV for Cd on Te (+, spin 1/2), 3.00 eV for interstitial Si (+, spin 1/2) and 3.15 eV for Cu on Te (+). Where a defect costs more at a greater charge, by these energies it never takes that charge with the Fermi level in the gap. Cd on Cu (+) has 4 Te at 2.79 Å, where Cu had 4 Te at 2.56 Å.", "n-type limit: 0.77 eV, counted from the conduction-band bottom into the gap. With the Fermi level there, the Cu vacancy (−) costs nothing. This is in the same growth. The limit depends on how stable solid Cu₄Si and solid Cu₃SiTe₄ really are, for which only a predicted structure was used.", "In that growth, with the Fermi level at the conduction-band bottom, the formation energies, in the order in which the acceptors would pin it, are −0.77 eV for the Cu vacancy (−), −0.71 eV for Cu on Cd (−), −0.92 eV for the Cd vacancy (2−), −0.32 eV for Cd on Si (2−), −0.31 eV for Cu on Si (2−, spin 1/2), −0.22 eV for Cu on Si (3−), 0.45 eV for the Si vacancy (3−, spin 1/2), 0.77 eV for the Si vacancy (4−), 1.05 eV for Si on Te (2−), 0.55 eV for Cd on Si (−, spin 1/2), 2.93 eV for Cu on Te (4−, spin 1/2), 1.57 eV for the Te vacancy (2−), 2.37 eV for Cu on Te (3−), 4.01 eV for Cd on Te (4−), 2.21 eV for Cu on Te (2−, spin 1/2), 3.38 eV for Cd on Te (3−, spin 1/2), 3.45 eV for interstitial Te (3−, spin 1/2), 1.26 eV for Si on Te (−, spin 1/2), 2.85 eV for Cd on Te (2−), 3.11 eV for interstitial Te (2−, spin 1), 1.77 eV for the Te vacancy (−, spin 1/2), 2.17 eV for Cu on Te (−), 2.76 eV for Cd on Te (−, spin 1/2) and 2.99 eV for interstitial Te (−, spin 1/2). Where a defect costs more at a greater charge, by these energies it never takes that charge with the Fermi level in the gap. Around the Cu vacancy (−), its 4 nearest Te (at first 2.56 Å away) move about 0.15 Å inwards.", "Interstitial Si (4+), interstitial Si (3+), Te on Cu (2+), Te on Cd (4+), Te on Cd (3+), Te on Si (2+), Cu on Te (3+), Cu on Te (2+), Cd on Te (4+) and Cd on Te (3+) are left out, since each doesn't hold that charge here, and takes electrons from the valence band or from distant atoms. Whether a defect holds a charge was tested only in PBEsol or r²SCAN, so a state that is left out might be held with the Fermi level between r²SCAN's band edge and HSE06's. The p-type limit lies beyond r²SCAN's own band edge, so such a state could pin the Fermi level sooner. A hole or an electron in a wide orbital that is made of a band's own states is taken to move with that band's edge from r²SCAN to HSE06. The formation energies above include that change, which is 0.86 eV for the Te vacancy (2+), 0.43 eV for the Te vacancy (+, spin 1/2), 0.86 eV for Cu on Te (+), 0.86 eV for Cd on Te (2+), 0.43 eV for Cd on Te (+, spin 1/2), 0.12 eV for interstitial Te (−, spin 1/2), 0.23 eV for Cd on Te (4−), 0.12 eV for Cd on Te (3−, spin 1/2) and 0.43 eV for Cd on Si (−, spin 1/2)."]}, "run_times": {"this_property": ["Our DFT code, r²SCAN single point, 2 runs (8 atoms): 11 s (75 k-points) and 17 s (200 k-points) on 4 vCPUs (Intel Xeon).", "Our DFT code, r²SCAN single point with band energies, 3 runs (8 atoms, 5×5×5 k-mesh): from 7 s (bands at 4 k-points) to 17 s (bands at 70 k-points) on 4 vCPUs (AMD EPYC), summing to 32 s.", "Our DFT code, HSE06 single point with band energies (8 atoms, 75 k-points, bands at 3 k-points): 75 s on 16 vCPUs (Intel Xeon).", "Our DFT code, r²SCAN DFPT Γ-point phonons, permittivity and Born charges with their ground state (8 atoms, 200 k-points, further k-points of its own for the field's response): 4.3 min on 4 vCPUs (Intel Xeon 6975P-C).", "pydefect, finite-size charge corrections, 123 runs: 2 to 4 s each on 4 vCPUs (Intel Xeon), summing to 4.5 min.", "Its runs, timed or not, include those on the perfect crystal, and any on an element, but not those behind its hull of competing phases."]}}